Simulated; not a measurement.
{"formula": "Nd3BeCrS7", "space_group": "P6_3", "property": "altermagnetism and spin splitting", "method": {"name": "r²SCAN", "program": "our DFT code", "known_error": "Its classing of a given order agreed with a second analysis for all 137 antiferromagnets in our tests, and r²SCAN overstated the largest splitting by 40% in the one metal that we set against photoemission (Yang et al., arXiv:2405.12575)."}, "notes": ["These values belong to the calculated collinear order, which may well not be the real one, and another order would have others.", "A mean splitting is over a k-mesh with points where symmetry allows no splitting, which in our tests made it typically 5% too low, and can hide most of a small one.", "The class leaves out the moments of the 4f electrons that are held in the core, and so holds only while those have no order of their own.", "The remaining notes are on the crystal's structure and ground state.", "Nd is calculated as trivalent, with its 4f electrons held in the core, so their moment and levels are left out. Its PAW file is pslibrary's, regenerated with an added f projector that was set by agreement with VASP.", "r²SCAN can choose the wrong magnetic order, or give one to a crystal that really has none."], "caution": "Some of these results are doubtful; see the notes after them.", "values": {"is_altermagnet_without_4f_moments": true, "largest_spin_moment_within_a_sphere_without_4f_moments_μB": 2.66, "wave_type": "g", "mean_splitting_in_the_top_1_eV_of_filled_states_eV": 0.014, "mean_splitting_in_the_bottom_1_eV_of_empty_states_eV": 0.016, "largest_splitting_in_those_filled_states_eV": 0.073, "is_clearly_below_other_sorts_of_order": false, "best_other_order_less_best_altermagnet_meV_per_magnetic_atom": 0.1}, "structure": {"cell": {"a": 9.897, "c": 6.065}, "sites": [["Nd", "6c", 0.1518, 0.3926, 0], ["Be", "2b", "1/3", "2/3", 0.4134], ["Cr", "2a", 0, 0, 0.3169], ["S", "2b", "1/3", "2/3", 0.76], ["S", "6c", 0.0873, 0.22, 0.5725], ["S", "6c", 0.1056, 0.5823, 0.2858]], "relaxed_in": "r²SCAN", "starting_structure": "a calculated one from the Materials Project"}, "ground_state": {"method": "r²SCAN", "program": "our DFT code", "energy_above_hull_meV_per_atom": 32, "magnetic_order_without_4f_moments": "antiferromagnetic"}, "notes_on_the_results": {"notes": ["In the calculated order, spins are opposed in all of the Cr–Cr pairs at 3.03 Å. The real crystal's pattern can be another.", "It is an altermagnet, of g-wave type. No translation or inversion takes one spin's atoms to the other's, but a sixfold screw rotation does. So the two spins' bands are split, with a sign that changes across four surfaces through Γ. Of the orders that were searched, the best that isn't an altermagnet lies within 0.5 meV per Cr of it, which is too close to rank. That compares the best order of each sort on the structure and k-points of the search's rougher runs, and so leaves out what each gains by relaxing. The two oppose about the same shares of the near pairs of spins, so a list of orders by those shares may show them as one. An order that alternates from cell to cell is no altermagnet. For each of the 3 distinct ways to double the cell, the one that is most like this order was also run, with no atom moved from this order's own relaxed structure. The lowest of those, which alternates across the (100) planes, lies within 0.5 meV per Cr of it, which is too close to rank. The energy that is given for the best other order counts the lowest of the doubled cells too.", "The splittings leave out spin–orbit coupling, and are between each band and the same band of the other spin at its k-point. The largest splitting found in the top 1 eV of the filled states is 0.073 eV, between −0.92 and −0.85 eV from the valence top, at a point near k = (0.3, 0.2, 0.36). Bands are paired in order of energy, which understates a splitting where they cross. Here k is in the reciprocal axes of the conventional cell.", "The remaining notes are on the crystal's structure and ground state.", "Without a U, the gap in r²SCAN of a compound with moments on an open d shell can be several times too narrow."]}, "run_times": {"this_property": ["Our DFT code, r²SCAN single point, 3 runs (48 atoms, 48 k-points, spin-polarised): 57 s to 2.1 min each on 16 vCPUs (AMD EPYC), summing to 4.0 min."]}}